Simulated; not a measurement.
{"formula": "KInTe2", "space_group": "I4/mcm", "property": "lattice thermal conductivity", "of": {"temperature_K": 600}, "method": {"name": "the phonons' Boltzmann equation with three-phonon, four-phonon and isotope scattering, and wave-like tunnelling between branches, on forces from r²SCAN+rVV10", "program": "The DFT code, phono3py 4.13 and FourPhonon 1.3, with our own scripts for the force constants", "known_error": "In our tests near 300 K, some in PBEsol, crystals that were too anharmonic for this method or had imaginary modes came out at 0.3 to 4 times the measured value."}, "notes": ["Wavevectors q are in the reciprocal axes of the conventional cell.", "The values leave out spin–orbit coupling.", "The remaining notes are on the crystal's structure and ground state.", "The gap in r²SCAN+rVV10 is typically 20 to 30% too narrow, by our tests.", "With spin–orbit coupling a gap in r²SCAN+rVV10 is usually too narrow, so it needn't be nearer the real one than the gap without."], "caution": "Some of these results are doubtful; see the notes after them.", "structure": {"cell": {"a": 8.603, "c": 7.329}, "sites": [["K", "4a", 0, 0, 0.25], ["In", "4b", 0, 0.5, 0.25], ["Te", "8h", 0.1769, 0.6769, 0]], "relaxed_in": "r²SCAN+rVV10", "starting_structure": "a measured one from the Crystallography Open Database"}, "values": {"conductivity_W_per_m_K": null}, "ground_state": {"method": "r²SCAN+rVV10", "program": "dft", "energy_above_hull_meV_per_atom": 0, "magnetic_order": "none"}, "notes_on_the_results": {"notes": ["The conductivity isn't settled, since in displacements as large as thermal motion's at 600 K the cubic forces are 32.4% of the harmonic ones, and we trust force constants of the lattice at rest only up to 30%. Its phonons' widths are on average 5.8% of their frequencies. The fitted force constants give no imaginary phonon.", "The solution itself came to 0.83 W/(m K), as a mean over directions. That and the figures below may be far off, and count as no values. In our tests, crystals that were too anharmonic mostly came out at 0.4 to 0.9 times their measured conductivities, but CuI at 4 times. The force constants were fitted to the forces in 90 randomly displaced supercells, with Born charges found by perturbation theory with r²SCAN.", "By direction, the solution came to 0.54 W/(m K) in the plane of a and b, and 1.40 along c.", "The heat capacity is 1.21 MJ/(m³ K). In displacements as large as classical thermal motion's, the cubic forces are 32% of the harmonic ones. The strongest bonds set that figure, which says little of a loosely held atom. Over all the modes, most of which carry little heat, the phonons' widths are on average 5.8% of their frequencies, and would be 3.7% without four-phonon scattering. Four-phonon collisions make 22% of the scattering of those that carry the heat.", "Half of the heat is carried by phonons below 32 cm⁻¹, and nine tenths below 88, in a spectrum that reaches 192. Half is carried by free paths of over 11 nm, in modes that hold 1.5% of the heat capacity. Half is carried by phonons that are faster than 1.5 km/s, and half by those that live longer than 6.0 ps. These medians follow whichever modes still carry the heat, so more scattering can raise them. Those figures are of the mean over directions. In the worst one, half of the heat is carried by modes that hold 0.34% of the heat capacity, and the carriers' velocities have a median component that way of 1.1 km/s, and their lifetimes a median of 12 ps. In the best, those are 2.0%, 1.3 km/s and 4.9 ps.", "By frequency, in steps of 20 cm⁻¹ from zero, the shares of the heat are 33, 31, 16, 9, 4, 2, 1 and 2%, with 3% above 160. By branch, counted from the lowest at each wavevector, the first 6 carry 18, 26, 27, 1, 7 and 2%, and the other 18 together 20%.", "These are the 8 modes with the largest shares of the heat on this mesh of 1,458 wavevectors, each with its number of equivalent wavevectors, its frequency, speed and lifetime, and their joint share: branch 3 at q = (1/9, 0, 0), ×4, 12 cm⁻¹, 2.6 km/s, 69 ps, 4.5%; branch 3 at q = (0, 0, 1/9), ×2, 18 cm⁻¹, 3.4 km/s, 56 ps, 3.9%; branch 2 at q = (1/9, 1/9, 1/9), ×8, 15 cm⁻¹, 1.8 km/s, 57 ps, 3.0%; branch 2 at q = (1/9, 0, 1/9), ×8, 12 cm⁻¹, 1.9 km/s, 46 ps, 2.9%; branch 3 at q = (1/9, 0, 1/9), ×8, 20 cm⁻¹, 3.1 km/s, 15 ps, 2.6%; branch 2 at q = (1/9, 0, 0), ×4, 7 cm⁻¹, 1.6 km/s, 63 ps, 1.5%; branch 3 at q = (1/9, 0, 2/9), ×8, 35 cm⁻¹, 3.0 km/s, 12 ps, 1.5%; branch 3 at q = (1/9, 1/9, 0), ×4, 17 cm⁻¹, 2.6 km/s, 26 ps, 1.5%. The modes nearest Γ also stand for the longer waves that the mesh misses, so their shares, and those of the lowest frequencies, depend on the mesh. The four-phonon rates are sampled at random, so the lifetime and share of a mode that is scattered mostly that way can be far off.", "It would be 31% higher without four-phonon scattering, the same with one isotope of each element, and 1% lower by relaxation times, which treat every collision as resisting the flow. Tunnelling between modes gives 9% of it, or 0.08 W/(m K), which is left out of the shares of the heat above. Our own correction for the longest sound waves, which phono3py's mesh samples poorly, gives 9% of the conductivity. In grains of 100 nm, whose walls scatter every phonon, it is 0.67 W/(m K), or 81% as much. That includes 0.08 W/(m K) of tunnelling, which was calculated again with the walls' scattering added to the modes' widths. Of the heat in those grains, tunnelling aside, half is carried below 37 cm⁻¹ and nine tenths below 101, and the lowest three branches carry 64%. With tunnelling, the conductivity within such a grain is 0.41 W/(m K) along a, 0.41 along b and 1.19 along c. Tunnelling isn't calculated again for the mean values without four-phonon scattering and with one isotope of each element, but is held at 0.08 W/(m K).", "By the fitted force constants, the lowest optical mode at Γ is 52 cm⁻¹, with 49% of its kinetic energy on Te and 46% on In; and the lowest mode of the waves that double the cell, at q = (1/2, 1/2, 0), is 31 cm⁻¹, moving the atoms mostly along c, with 64% of its kinetic energy on Te and 34% on In. Under 40 cm⁻¹ the fit can be off by tens of cm⁻¹, and can hide a weak instability. A mode can be low because its atoms are heavy, so these shares needn't show which atom is held most loosely.", "At 600 K its phonons are strongly damped. Heat then also shifts their frequencies, which is left out, and can change the value by a third or more.", "A separate calculation of its harmonic spectrum, by frozen waves, found no imaginary mode at its own wavevectors."]}, "run_times": {"this_property": ["Drawing of randomly displaced supercells: 1 s on 4 vCPUs (Intel Xeon).", "r²SCAN+rVV10 single point, 55 runs: from 14 s (24 atoms, 12 k-points) to 91 s (40 atoms, 9 k-points) on 4 vCPUs, summing to 31 min.", "r²SCAN+rVV10 single point, 39 runs: from 5 s (32 atoms, 6 k-points) to 36 s (24 atoms, 16 k-points) on 16 vCPUs, summing to 7.8 min.", "r²SCAN DFPT permittivity and Born charges with their ground state (8 atoms, 4×4×4 k-mesh, further k-points of its own for the field's response): 21 s on 16 vCPUs (AMD EPYC).", "phono3py and FourPhonon, phonon Boltzmann transport with three-phonon scattering and randomly sampled four-phonon processes, after a fit of force constants to given forces (8 atoms, 1,458 three-phonon q-points): 4.1 min on 16 vCPUs (Intel Xeon).", "Together these used 5.3 vCPU-hours."]}}